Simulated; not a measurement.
{"formula": "AcCuTh2N4", "space_group": "Cmcm", "property": "orbital make-up of the electronic states", "method": {"name": "r²SCAN, with Löwdin's projections of the states", "program": "our DFT code", "known_error": "In our tests on 61 crystals, our DFT code and VASP agreed within 0.05 eV on a centre and 1 point on a share nine times in ten, but another choice of orbitals often changes a share by 10 to 60% of itself, and typically moves a centre by 0.1 eV, or by 0.3 for an early metal's d and 0.7 for a metal's p."}, "notes": ["Our DFT code projects the states on free atoms' orbitals, made orthogonal by Löwdin's method, and our own script averages over energy, so counts and shares are approximate.", "A shell's centre is the mean energy of the middle 80% of its filled states, over all its element's atoms, and its marks are the means around their 10% and 90% points. Its count includes its share of the bonds, so a formally empty shell has one too.", "What a shell has below the lowest energy that is counted, as in the 2s bands of N, O and F, is left out, so its count can be short.", "Energies are from the valence-band top, and states are counted down to −12 eV. A shell may have gaps between its marks, so its centre is a mean and needn't be a level. Weight in a distant band can pull a mark far out, and the centre too.", "The shares of the highest filled and the lowest empty state are means over any states that are degenerate with them. Those within 0.3 eV can differ, since a flatter band nearby can outweigh that state.", "In reality the 5f states of Th are much changed by spin–orbit coupling and by correlation, which are left out, so their figures are only a rough guide.", "The rest of the states lies in shells that aren't named, such as most elements' outer s, or in no orbital, as between the atoms. Most metals' empty p shells aren't projected on, so their neighbours' counts and shares take in part of that weight.", "The d shells of Ac and Th are wide enough to take in part of the neighbours' states, so their weight in the filled states can be too high.", "The f shell of Ac is empty in the free atom, so its count is mixed in from other states, and its weight in the filled states depends much on the projection.", "The f shell of Th is empty in the free atom, so its count is mixed in from other states, and its weight in the filled states depends much on the projection.", "These states are calculated without spin–orbit coupling, which would split Th 5f and Th 6d.", "The remaining notes are on the crystal's structure and ground state.", "The gap in r²SCAN is typically 20 to 30% too narrow, by our tests.", "With spin–orbit coupling a gap in r²SCAN is usually too narrow, so it needn't be nearer the real one than the gap without."], "structure": {"cell": {"a": 3.675, "b": 11.99, "c": 12.014}, "sites": [["Cu", "4c", 0, 0.1688, 0.25], ["Ac", "4c", 0, 0.8993, 0.25], ["Th", "8f", 0, 0.3676, 0.5598], ["N", "4a", 0, 0, 0], ["N", "4c", 0, 0.5557, 0.25], ["N", "8f", 0, 0.2638, 0.1118]], "relaxed_in": "r²SCAN", "starting_structure": "a calculated one from the Alexandria database"}, "values": {"filled_shells": {"Cu 3d": {"electrons_per_atom": 9.5, "centre_eV": -2.11, "lower_mark_eV": -3.5, "upper_mark_eV": -0.5}, "Ac 6d": {"electrons_per_atom": 1.4, "centre_eV": -2.23, "lower_mark_eV": -5.8, "upper_mark_eV": -0.7}, "Ac 5f": {"electrons_per_atom": 0.4, "centre_eV": -1.99, "lower_mark_eV": -7.1, "upper_mark_eV": -0.4}, "Th 6d": {"electrons_per_atom": 1.8, "centre_eV": -2.49, "lower_mark_eV": -5.4, "upper_mark_eV": -0.8}, "Th 5f": {"electrons_per_atom": 0.7, "centre_eV": -1.5, "lower_mark_eV": -5.2, "upper_mark_eV": -0.3}, "N 2p": {"electrons_per_atom": 4.0, "centre_eV": -1.99, "lower_mark_eV": -3.7, "upper_mark_eV": -0.4}}, "shares_within_0.3_eV_of_the_valence_band_top_percent": {"N 2p": 54, "Cu 3d": 25, "Th 5f": 9, "Th 6d": 3, "Ac 6d": 2, "Ac 5f": 2, "the rest": 5}, "shares_within_0.3_eV_of_the_conduction_band_bottom_percent": {"Th 6d": 55, "Ac 6d": 14, "N 2p": 11, "Cu 3d": 7, "Th 5f": 6, "Ac 5f": 4, "the rest": 2}, "shares_of_the_highest_filled_state_percent": {"N 2p": 69, "Cu 3d": 12, "Th 5f": 6, "Ac 5f": 2, "Th 6d": 2, "the rest": 9}, "shares_of_the_lowest_empty_state_percent": {"Th 6d": 52, "N 2p": 15, "Ac 6d": 14, "Cu 3d": 12, "Ac 5f": 4, "Th 5f": 3, "the rest": 2}}, "ground_state": {"method": "r²SCAN", "program": "our DFT code", "energy_above_hull_meV_per_atom": 0, "magnetic_order": "none"}, "notes_on_the_results": {"notes": ["r²SCAN puts the empty f levels of Ac and Th too low, so their share of the lowest empty states can be too high."]}, "run_times": {"this_property": ["Our DFT code, r²SCAN single point with density of states (16 atoms, 147 k-points, 1,280-point k-mesh for the density of states): 85 s on 16 vCPUs (Intel Xeon)."]}}